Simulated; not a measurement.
{"material": "amorphous BaHfO₃ on monolayer WS₂", "family": "amorphous insulators on monolayer channels", "design": {"channel": "WS2", "host": "Hf", "guest": "Ba", "share": 0.5, "nitrogen": 0}, "what": "one cell of amorphous BaHfO₃", "formula": "Ba19Hf19O57", "method": "Quenched from the melt with the learned potential PET-MAD, which also gave the vibrations, and relaxed with its cell in r²SCAN (our DFT code). The gap with vibrations is from one snapshot, so its difference from the gap at rest is noisy. A gap is at Γ. It passes over one filled level for every 20 anions, and up to as many empty ones that are spread over fewer than ten atoms. The optical permittivity is from r²SCAN in VASP.", "check_against_measurements": {"summary": "This method failed its check, against 20 barriers for holes by photoemission on MoS₂ and WS₂ of one or more layers. A change of insulator was 1.31 eV off (root mean square), where 0.5 was allowed and predicting no change gives 1.28. The values were 1.0 eV off, and the worst, one each of TiO₂ and ZnO, 2.5 eV. Three changes of channel on silica were 0.95 eV off, against 0.57. Six conduction edges by internal photoemission were from 0.4 eV too low to 1.4 eV too high. These figures are from before hydrogen was tethered to the anions in the melt. The channel's gap, which the barrier for electrons subtracts, is unchecked, as are the density, the permittivity and the bonds.", "properties": {}}, "caveats": ["By our own rule, a cell is partly crystallised if its cations' strongest Bragg peak is over half a perfect crystal's. Glassy ones have 0.15 to 0.4 of it, and some lie between.", "The hybrid's gaps of these glasses can miss those of real films by about 2 eV either way. Silica's is 9.9 eV against a measured 8.9 (Afanas'ev and Stesmans, 2000)."], "quench_ps": 13.8, "partly_crystallised": false, "density_g_cm3": 6.585, "optical_permittivity_zz": 3.437, "gap_ev": {"r2scan": 3.516, "hse06": 4.43, "dielectric_dependent_pbe0": 5.514, "dielectric_dependent_pbe0_with_vibrations": 5.306}, "cations": {"Ba": {"anions_around": 5.947, "median_bond_angstrom": 2.736}, "Hf": {"anions_around": 5.421, "median_bond_angstrom": 2.051}}, "largest_force_left_ev_angstrom": 0.044, "structure_from_learned_potential": {"lattice_angstrom": [[12.073, 0.0, 0.0], [0.0, 12.073, 0.0], [0.0, 0.0, 12.073]], "sites_fractional": [["O", 0.6552, 0.6416, 0.2771], ["O", 0.1728, 0.581, 0.4026], ["Hf", 0.6231, 0.9917, 0.071], ["Ba", 0.3883, 0.0115, 0.5569], ["Ba", 0.2361, 0.7434, 0.5317], ["O", 0.7886, 0.9948, 0.0821], ["Hf", 0.1807, 0.5993, 0.8095], ["O", 0.5975, 0.9287, 0.2242], ["Ba", 0.6935, 0.4931, 0.7259], ["Hf", 0.5481, 0.6275, 0.4002], ["Hf", 0.209, 0.8898, 0.8822], ["Ba", 0.8104, 0.159, 0.4972], ["O", 0.9684, 0.5112, 0.4301], ["O", 0.2082, 0.1138, 0.631], ["Ba", 0.0566, 0.9594, 0.2804], ["Hf", 0.5708, 0.2411, 0.9645], ["Hf", 0.6241, 0.9531, 0.3837], ["O", 0.7937, 0.9476, 0.3676], ["O", 0.5126, 0.0246, 0.7201], ["O", 0.6199, 0.814, 0.0231], ["O", 0.1678, 0.4445, 0.8457], ["Hf", 0.016, 0.4767, 0.587], ["Ba", 0.8624, 0.238, 0.8141], ["O", 0.9658, 0.1291, 0.9939], ["O", 0.5726, 0.8093, 0.4445], ["Ba", 0.2373, 0.2453, 0.7902], ["O", 0.4877, 0.3419, 0.0628], ["O", 0.7695, 0.4257, 0.1445], ["Hf", 0.2934, 0.559, 0.2752], ["O", 0.1889, 0.9434, 0.4655], ["O", 0.5303, 0.0813, 0.4106], ["Ba", 0.1087, 0.3172, 0.3528], ["Ba", 0.9574, 0.7761, 0.7546], ["Hf", 0.8479, 0.8586, 0.5033], ["Hf", 0.6832, 0.0247, 0.7422], ["O", 0.2158, 0.2532, 0.0022], ["Ba", 0.3004, 0.4531, 0.0224], ["O", 0.0232, 0.1344, 0.442], ["O", 0.1322, 0.7662, 0.2613], ["Hf", 0.4025, 0.7154, 0.7737], ["Hf", 0.0833, 0.2073, 0.0773], ["Ba", 0.8089, 0.221, 0.1615], ["Hf", 0.6121, 0.7801, 0.6148], ["O", 0.6163, 0.0638, 0.9056], ["O", 0.7879, 0.7415, 0.596], ["O", 0.3937, 0.8555, 0.8688], ["O", 0.4153, 0.5846, 0.1683], ["O", 0.069, 0.6059, 0.6746], ["O", 0.3035, 0.3994, 0.3057], ["O", 0.1746, 0.581, 0.1575], ["O", 0.1536, 0.1317, 0.2003], ["O", 0.0507, 0.93, 0.8715], ["O", 0.2145, 0.8351, 0.0382], ["Hf", 0.9114, 0.9636, 0.9653], ["Ba", 0.6083, 0.5235, 0.0778], ["O", 0.1395, 0.377, 0.5662], ["O", 0.9605, 0.9388, 0.591], ["Hf", 0.0358, 0.6461, 0.3303], ["O", 0.6968, 0.9477, 0.5652], ["O", 0.6001, 0.623, 0.5603], ["O", 0.4345, 0.196, 0.8826], ["O", 0.9879, 0.8638, 0.0954], ["Hf", 0.4413, 0.0229, 0.8689], ["O", 0.5464, 0.4634, 0.4084], ["O", 0.4425, 0.8032, 0.6332], ["O", 0.0774, 0.6618, 0.9357], ["O", 0.6082, 0.1569, 0.1092], ["O", 0.324, 0.633, 0.9026], ["O", 0.2738, 0.0395, 0.8634], ["O", 0.9453, 0.7648, 0.4035], ["O", 0.6852, 0.3309, 0.8946], ["O", 0.4532, 0.9943, 0.0373], ["O", 0.5627, 0.6742, 0.7861], ["O", 0.6759, 0.8522, 0.7595], ["Ba", 0.3396, 0.4591, 0.5325], ["Ba", 0.7764, 0.4753, 0.3466], ["O", 0.7387, 0.2684, 0.3492], ["O", 0.8387, 0.8134, 0.9277], ["O", 0.7466, 0.5971, 0.9079], ["Ba", 0.3544, 0.1515, 0.1238], ["O", 0.0099, 0.3305, 0.1466], ["Ba", 0.792, 0.7896, 0.1884], ["Ba", 0.9261, 0.4993, 0.0258], ["Hf", 0.0939, 0.732, 0.0934], ["Ba", 0.412, 0.7802, 0.0884], ["O", 0.7233, 0.1702, 0.6828], ["O", 0.3136, 0.5976, 0.6861], ["O", 0.3828, 0.6424, 0.3977], ["O", 0.2089, 0.7823, 0.7568], ["Ba", 0.5386, 0.2838, 0.308], ["O", 0.9566, 0.6393, 0.1838], ["O", 0.8905, 0.4064, 0.6631], ["Hf", 0.6912, 0.751, 0.8912], ["Hf", 0.0937, 0.0388, 0.5495], ["O", 0.8304, 0.0243, 0.8279]]}, "structure_after_r2scan": {"lattice_angstrom": [[12.062, 0.231, -0.038], [0.231, 12.127, 0.452], [-0.038, 0.452, 11.937]], "sites_fractional": [["O", 0.6574, 0.6413, 0.281], ["O", 0.1762, 0.5724, 0.4239], ["Hf", 0.6234, 0.9924, 0.063], ["Ba", 0.3768, 0.0217, 0.5516], ["Ba", 0.2383, 0.7439, 0.5266], ["O", 0.7875, 0.9969, 0.0788], ["Hf", 0.1918, 0.6043, 0.8134], ["O", 0.5848, 0.9187, 0.2133], ["Ba", 0.7144, 0.5161, 0.7172], ["Hf", 0.5511, 0.6258, 0.4056], ["Hf", 0.2095, 0.8925, 0.8796], ["Ba", 0.7962, 0.1374, 0.4762], ["O", 0.9751, 0.4971, 0.4294], ["O", 0.1905, 0.1143, 0.6277], ["Ba", 0.0406, 0.9491, 0.2873], ["Hf", 0.5554, 0.2461, 0.9562], ["Hf", 0.6123, 0.9482, 0.3713], ["O", 0.7853, 0.9362, 0.3522], ["O", 0.5058, 0.0335, 0.7143], ["O", 0.6232, 0.8176, 0.0165], ["O", 0.1722, 0.4509, 0.858], ["Hf", 0.0359, 0.4846, 0.5906], ["Ba", 0.854, 0.2424, 0.8024], ["O", 0.9762, 0.1279, 0.9967], ["O", 0.5601, 0.8059, 0.4364], ["Ba", 0.2132, 0.249, 0.7923], ["O", 0.4881, 0.3505, 0.056], ["O", 0.7724, 0.4365, 0.1309], ["Hf", 0.2983, 0.5514, 0.2914], ["O", 0.1823, 0.949, 0.4668], ["O", 0.5068, 0.0762, 0.3783], ["Ba", 0.1141, 0.3107, 0.3688], ["Ba", 0.9596, 0.776, 0.7602], ["Hf", 0.8409, 0.8435, 0.4954], ["Hf", 0.6747, 0.0351, 0.7448], ["O", 0.2288, 0.2407, 0.0226], ["Ba", 0.2923, 0.4439, 0.0409], ["O", 0.0091, 0.1363, 0.4438], ["O", 0.135, 0.7615, 0.2677], ["Hf", 0.4037, 0.7256, 0.7778], ["Hf", 0.0925, 0.1962, 0.0891], ["Ba", 0.8022, 0.2286, 0.1395], ["Hf", 0.6058, 0.7864, 0.6134], ["O", 0.6085, 0.0714, 0.8983], ["O", 0.7829, 0.7318, 0.6036], ["O", 0.3928, 0.8624, 0.8684], ["O", 0.4161, 0.5709, 0.1784], ["O", 0.0819, 0.6145, 0.6733], ["O", 0.3143, 0.3916, 0.3328], ["O", 0.1694, 0.5733, 0.1815], ["O", 0.1569, 0.1111, 0.2183], ["O", 0.0487, 0.9323, 0.8637], ["O", 0.2201, 0.8318, 0.0396], ["Hf", 0.915, 0.9691, 0.9649], ["Ba", 0.6071, 0.525, 0.0526], ["O", 0.1568, 0.3762, 0.5903], ["O", 0.9494, 0.9262, 0.5764], ["Hf", 0.0406, 0.6346, 0.3324], ["O", 0.6834, 0.9376, 0.5418], ["O", 0.5942, 0.6278, 0.5688], ["O", 0.4251, 0.2081, 0.8631], ["O", 0.9923, 0.8653, 0.097], ["Hf", 0.4301, 0.0346, 0.8642], ["O", 0.5588, 0.4619, 0.4244], ["O", 0.4379, 0.8163, 0.6305], ["O", 0.0877, 0.6665, 0.9408], ["O", 0.599, 0.1528, 0.1017], ["O", 0.3344, 0.6314, 0.9098], ["O", 0.2643, 0.0439, 0.8556], ["O", 0.9418, 0.7494, 0.403], ["O", 0.6774, 0.3299, 0.8918], ["O", 0.4484, 0.997, 0.0322], ["O", 0.5693, 0.6921, 0.786], ["O", 0.6858, 0.8657, 0.7495], ["Ba", 0.3583, 0.4557, 0.5583], ["Ba", 0.7819, 0.4657, 0.3367], ["O", 0.7315, 0.2651, 0.3272], ["O", 0.8432, 0.821, 0.932], ["O", 0.7638, 0.6077, 0.8998], ["Ba", 0.3657, 0.1131, 0.1702], ["O", 0.0181, 0.3204, 0.1527], ["Ba", 0.792, 0.784, 0.1857], ["Ba", 0.941, 0.5041, 0.0247], ["Hf", 0.0983, 0.7333, 0.0978], ["Ba", 0.4222, 0.7769, 0.0923], ["O", 0.7197, 0.1714, 0.6635], ["O", 0.3242, 0.605, 0.6932], ["O", 0.3848, 0.6385, 0.4023], ["O", 0.2149, 0.7885, 0.757], ["Ba", 0.5288, 0.3073, 0.2965], ["O", 0.9599, 0.6395, 0.1833], ["O", 0.9131, 0.4213, 0.676], ["Hf", 0.7002, 0.7614, 0.8871], ["Hf", 0.0823, 0.0337, 0.5532], ["O", 0.8242, 0.0351, 0.8302]]}, "run_times": ["r²SCAN and HSE06 on the channel in our DFT code, 2 runs (3 to 12 atoms): 22 to 28 s each on 16 vCPUs (AMD EPYC, Intel Xeon).", "melt, quench and vibrations of the glass with PET-MAD, 6 runs (95 atoms): 847 to 1,868 s each on 4 vCPUs (AMD EPYC, Intel Xeon).", "r²SCAN relaxation of the glass in our DFT code, 6 runs (95 atoms): 130 to 1,600 s each on 16 vCPUs (AMD EPYC, Intel Xeon).", "levels of the glass in our DFT code, once with HSE06 and twice with dielectric-dependent PBE0, 6 runs (95 atoms): 449 to 1,434 s each on 16 vCPUs (AMD EPYC, Intel Xeon).", "melt and quench of the film with PET-MAD, 16 runs (117 atoms): 1,477 to 2,010 s each on 4 vCPUs (AMD EPYC).", "relaxation of the sheet on the film with PET-MAD and D3, 16 runs (153 atoms): 359 to 568 s each on 4 vCPUs (AMD EPYC).", "r²SCAN+rVV10 relaxation of the stack in our DFT code, 16 runs (153 atoms): 69 to 397 s each on 16 vCPUs (AMD EPYC, Intel Xeon)."]}